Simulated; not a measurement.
{"molecule": "SbMe2(NHMe)", "what": "The cross section and rate for the ionisation of dimethyl(methylamido)antimony by electrons, with its polarisability, in the gas", "formula": "C3H10NSb", "ligands": {"Me": "methyl", "NHMe": "methylamido"}, "about": "Each species is calculated as one molecule in vacuum, in its lowest form found. Molecules are chosen to fill series, and some have never been made.", "series": ["The ions of MMe2(NHMe), in the gas", "The ions of Sb(NHMe)X2, in the gas", "The ions of SbMe2X, in the gas", "The ions of SbMe₃₋ₙ(NHMe)ₙ, in the gas"], "method": {"structure": "The lowest form found of the neutral, a singlet, from starts that the learned potential OrbMol-v2 proposed. It was relaxed in ωB97X-D3(BJ), in PySCF.", "cross_section": "The binary-encounter-Bethe (BEB) model of Kim and Rudd (Phys. Rev. A 50, 3954), a formula with no fitted constant, on the binding and kinetic energies of Hartree–Fock orbitals from PySCF 2.15.1. Those are in def2-TZVP. The level with the largest share (69%) of the orbital that ωB97X-D3(BJ)'s ion lacks is moved to ωB97M-V's vertical ionisation energy, as is any that lies above that, and the others keep Hartree–Fock's energies, which are often too deep. The rates depend strongly on those levels, so they're rougher than the peak. It's the total over all the ions that a collision gives, but leaves out excitation followed by autoionisation. Orbitals of like energies are listed together. Atoms beyond Ne have that basis uncontracted, and SBKJC core potentials, after Huo and Kim (Chem. Phys. Lett. 319, 576). Ionisation from those cores is left out.", "on_G₀W₀'s_levels": "The same sum, on ωB97X-D3(BJ)'s orbitals in that basis, with their binding energies from PySCF's G₀W₀ (density-fitted, by analytic continuation), and with no level moved. Each estimates a band of the photoelectron spectrum, without spin–orbit coupling, though beyond about 20 eV a real band often breaks up into satellites. Levels that DFT puts deeper than 40 eV only keep DFT's energies, and are marked so. A level's make-up is Löwdin's, in the free atoms' orbitals.", "dipole_and_polarisability": "ωB97M-V without its VV10 term, in PySCF, with all electrons in x2c-TZVPPall and diffuse functions. The polarisability is the electronic part alone, from the dipole in small static fields."}, "checks_against_measurements": ["On 13 measured peak cross sections of main-group molecules (etchants, CO2 and halides of Si, Ga, Ge and Sn), BEB on Hartree–Fock's levels is off by a mean of 1.54 Å² (20.6%), and it misses the limits that were set beforehand (20% in values, 50% in their differences, and 85% of those with the right sign). Its mean signed error is -9.8%, and its largest is 3.71 Å². Its differences between related molecules are 38% off, and 10 of the 11 that are clearly not zero have the right sign. On those 13, BEB on G₀W₀'s levels is off by 22.7%, and misses the limits too. On 7 more (alcohols, oxides of nitrogen and C2H2), which are too few to judge, the two are off by 12.5% and 20.6%, or 16.1% and 19.5% with a rough value for SiMe4.", "The rates, and the cross sections away from the peak, aren't checked.", "On 240 measured photoelectron bands up to 20 eV, of 50 small closed-shell molecules with no metal (matched in order), G₀W₀ is off by a mean of 0.24 eV (1.6%) and at most 1.0 eV, which passes the limit of 3% that was set beforehand. On 58 measured first bands of closed shells, many with heavy atoms, G₀W₀ is off by a mean of 0.15 eV (1.3%) and at most 0.5 eV, which passes the limit of 3% that was set beforehand. Radicals' aren't checked.", "On 16 measured polarisabilities (of hydrides, halides, three metallocenes and OsO4), ωB97M-V is off by a mean of 0.31 Å³ (3.6%), which passes the limit of 6% that was set beforehand, as do its trends. It had no case like this one, so this counts as unchecked."], "vertical_ionisation_energy_eV": {"ωB97M-V": 8.36, "PBE0-D3(BJ)": 8.14, "r²SCAN-D4": 8.02, "B2GP-PLYP-D3(BJ)": 8.39, "CCSD(T)": 8.47}, "Hartree–Fock_orbitals_[binding_eV,kinetic_eV,electrons]": [[8.8, 18.2, 2], [9.7, 38.8, 2, "moved to the ionisation energy"], [11.4, 26.7, 2], [12.5, 33.0, 2], [14.6, 27.8, 4], [14.8, 25.8, 2], [15.3, 25.2, 2], [15.4, 28.3, 2], [15.9, 24.6, 2], [16.8, 29.9, 2], [18.6, 22.2, 2], [24.0, 37.0, 2], [25.0, 33.0, 2], [25.8, 29.5, 2], [31.2, 46.0, 2], [305.4, 436.0, 6], [422.6, 601.9, 2]], "BEB_cross_section_Å²": {"10 eV": 0.594, "12 eV": 1.5, "15 eV": 3.09, "20 eV": 6.68, "30 eV": 11.6, "50 eV": 15.4, "70 eV": 16.0, "100 eV": 15.3, "200 eV": 11.8, "500 eV": 6.77, "1000 eV": 4.06}, "its_peak": {"eV": 68, "Å²": 16.0}, "BEB_rate_coefficient_for_Maxwellian_electrons_m³_per_s": {"kT = 2 eV": {"value": 7.5e-16, "with_the_methods'_highest_and_lowest_ionisation_energies": [7.3e-16, 8.3e-16]}, "kT = 3 eV": {"value": 4.8e-15, "with_the_methods'_highest_and_lowest_ionisation_energies": [4.7e-15, 5.1e-15]}, "kT = 5 eV": {"value": 2.6e-14, "with_the_methods'_highest_and_lowest_ionisation_energies": [2.6e-14, 2.7e-14]}, "kT = 10 eV": {"value": 1.2e-13, "with_the_methods'_highest_and_lowest_ionisation_energies": [1.2e-13, 1.2e-13]}}, "on_G₀W₀'s_levels": {"G₀W₀_levels_[binding_eV,kinetic_eV,electrons,make-up]": [[8.6, 29.1, 2, "37% N 2p, 31% Sb 5p"], [8.9, 31.4, 2, "35% N 2p, 25% Sb 5p"], [10.8, 26.7, 2, "55% C 2p, 23% Sb 5p"], [11.7, 33.5, 2, "33% N 2p, 29% C 2p"], [13.7, 28.4, 4, "56% C 2p, 36% H 1s"], [13.9, 26.2, 2, "58% C 2p, 37% H 1s"], [14.3, 29.6, 2, "48% C 2p, 28% H 1s"], [14.4, 24.6, 2, "59% C 2p, 35% H 1s"], [14.8, 25.3, 2, "54% C 2p, 28% H 1s"], [15.6, 30.6, 2, "37% C 2p, 29% N 2p"], [17.0, 22.5, 2, "31% Sb 5s, 26% C 2p"], [21.4, 37.9, 2, "34% H 1s, 31% C 2s"], [21.9, 33.9, 2, "53% C 2s, 40% H 1s"], [22.6, 29.4, 2, "48% C 2s, 33% H 1s"], [26.7, 46.3, 2, "48% N 2s"], [279.5, 435.5, 6, "99% C 1s", "DFT's"], [391.4, 601.4, 2, "100% N 1s", "DFT's"]], "BEB_cross_section_Å²": {"10 eV": 0.485, "12 eV": 1.42, "15 eV": 3.32, "20 eV": 7.37, "30 eV": 12.8, "50 eV": 16.8, "70 eV": 17.4, "100 eV": 16.5, "200 eV": 12.7, "500 eV": 7.25, "1000 eV": 4.35}, "its_peak": {"eV": 67, "Å²": 17.4}, "BEB_rate_coefficient_for_Maxwellian_electrons_m³_per_s": {"kT = 2 eV": 7.2e-16, "kT = 3 eV": 4.9e-15, "kT = 5 eV": 2.8e-14, "kT = 10 eV": 1.3e-13}, "agreement": "Its first level, at 8.62 eV, is 3% above ωB97M-V's vertical ionisation energy without its spin–orbit shift. Its peak is 8% above that on Hartree–Fock's levels, and its rate at kT = 3 eV is 2% above theirs."}, "in_ωB97M-V": {"dipole_moment_D": 0.85, "mean_polarisability_Å³": 13.6}, "atoms_in_ωB97X-D3(BJ)_Å": "Sb 0.000 0.000 0.000; C 1.273 0.673 -1.576; H 0.660 1.022 -2.421; H 1.911 1.502 -1.237; H 1.909 -0.155 -1.918; C -0.675 1.975 0.493; H 0.169 2.675 0.563; H -1.219 1.969 1.450; H -1.361 2.327 -0.293; C 2.202 0.962 1.865; N 1.479 -0.198 1.367; H 1.604 1.634 2.511; H 2.567 1.562 1.016; H 3.091 0.647 2.437; H 1.218 -0.826 2.115", "run_times": ["ωB97X-D3(BJ) relaxations of a neutral species, with its vibrations, and its single points in four functionals and with spin–orbit coupling, and its ions at that structure, its Hartree–Fock orbitals and its dipole in small fields, in PySCF (15 atoms): 428 s on 8 vCPUs (AMD EPYC).", "ωB97X-D3(BJ) single points of a neutral and its cation, with the neutral's Hartree–Fock orbitals and G0W0 levels, in PySCF (15 atoms): 74 s on 4 vCPUs (AMD EPYC)."]}